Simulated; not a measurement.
{"formula": "AgGaGeS4", "space_group": "I-4", "property": "point defect", "of": {"defect": "Al on Ge's site"}, "method": {"name": "r²SCAN supercell at one k-point, searched from several starting structures in PBEsol, corrected for its size, and set against HSE06's band edges", "program": "VASP 6.6.1, with our DFT code for the band edges and the permittivity, and pydefect 0.10.1 for the correction", "known_error": "Twenty-four acceptors' levels were 0.26 eV from measured ones on average, and mostly too deep, and localised holes were up to 0.8 eV too deep; formation energies were 0.5 eV off for Schottky and Frenkel pairs, nearly all in halides, and a like calculation of neutral oxygen vacancies was 0.8 eV off."}, "notes": ["Charges from +3 to −1 were calculated, in a supercell of 56 atoms whose images lie 11.5 Å apart. There, at one mean-value k-point, away from Γ, VASP relaxed 16 defect structures with PBEsol, and then, with r²SCAN, the best at each charge that the defect held. A relaxation stops, often at its first step in the second functional, once it is predicted to gain under 4 meV more in the first or 8 meV in the second, and that gain is counted. One that runs out of steps may have up to 50 meV left. The size correction (after Kumagai and Oba) uses a static permittivity of 8.4 to 8.8 by axis.", "The remaining notes are on the crystal's structure and ground state.", "r²SCAN puts Cu's and Ag's filled d levels too high, so such a compound's gap is typically 0.6 to 1.1 eV too narrow, and can close."], "caution": "Some of these results are doubtful; see the notes after them.", "values": {"host_band_gap_eV": 3.07, "stable_charges": [0, -1], "further_charges_may_be_stable": true, "transition_levels": [{"charges": "0/-1", "above_valence_band_eV": 0.61, "below_conduction_band_eV": 2.46, "kind": "hole localised at the defect"}], "formation_energy_with_fermi_level_at_valence_band_top_eV": {"+1": 1.37, "0": 0.98, "-1": 1.59}, "formation_energy_with_fermi_level_in_mid_gap_eV": 0.05, "growth_for_these_energies": {"favours_the_defect": "most", "chemical_potentials_from_elements_at_0_K_eV": {"Al": -3.15, "Ge": -1.21}, "in_equilibrium_with": ["elemental S", "solid Ga₂S₃ from the Materials Project", "solid AgAlS₂ from the Materials Project"]}, "unpaired_electrons": {"0": 1, "-1": 0}}, "structure": {"cell": {"a": 5.737, "c": 9.675}, "sites": [["Ag", "2a", 0, 0, 0], ["Ga", "2b", 0, 0, 0.5], ["Ge", "2c", 0, 0.5, 0.25], ["S", "8g", 0.2187, 0.2435, 0.3646]], "relaxed_in": "r²SCAN", "starting_structure": "a calculated one from the Alexandria database"}, "ground_state": {"method": "r²SCAN", "program": "our DFT code", "energy_above_hull_meV_per_atom": 0, "magnetic_order": "none"}, "notes_on_the_results": {"notes": ["Aligned by the mean electrostatic potential, HSE06's valence-band top lies 0.52 eV below r²SCAN's, and its conduction-band bottom 0.22 eV above r²SCAN's, whose gap is 2.33 eV with the supercell's settings. Unless it is said below, a deep level stays put while those edges move, so its depth changes by that edge's shift.", "At the level (0/−1) the hole is localised on and around one Ag (one with 4 S neighbours). Its energy is taken from the orbital that it empties, in the distorted cell with that orbital filled, since r²SCAN would spread it out, and moves with the valence-band top from r²SCAN to HSE06. In our tests holes that spread this far over their neighbours came out 0.2 to 0.3 eV too deep in a cell of the usual size. It isn't known whether the defect can turn positive, since no starting structure put a second hole into the first one's distortion.", "At a charge of −1, it has 4 S at 2.25 Å, where Ge had 4 S at 2.23 Å. At a charge of 0 the defect has the localised hole. 39% of its orbital is on one Ag, with 36% in all on three S nearby. The Ag's 4 bonds to S, of 2.52 to 2.57 Å, shorten by between 0.02 and 0.07 Å.", "At a charge of +1 it or the atoms near it can rearrange, but the best such structure that was found misses being stable by 0.40 eV where it comes nearest: it has 4 S at 2.19 to 2.35 Å, where Ge had 4 S at 2.23 Å, and lies 0.5 Å off the site, and one S atom has moved 1.0 Å off its site, and two S have formed a bond of 2.14 Å.", "The following capture's numbers are only for information, and aren't settled, since the carrier is loosely trapped, and in GaN such a one's emission came out 0.8 eV too low. At a charge of 0 the defect can capture an electron from the conduction-band bottom, which frees 2.46 eV. The atoms then move, by 3.0 amu^½ Å in mass-weighted distance, and give 0.25 eV to phonons, so the emission peaks at 2.21 eV. Of that relaxation, 0.10 eV is the correction for the cell's size, mostly for the ions' polarisation beyond it. The motion and its forces are only those within the cell. By the forces that set off that motion, the phonons' mean energy is 33 meV, and so the Huang–Rhys factor is 7.5. That makes the band 0.21 eV wide at half its height in the cold, and 0.28 eV at 300 K. The two states' parabolas cross 4.9 eV up, which is the classical barrier to capture without light. Any error in HSE06's gap passes into these energies.", "With the Fermi level less than 1.48 eV below the conduction-band bottom its energy is below zero, so it would form until it had pushed the Fermi level back.", "Only the nearest neighbours are listed, so longer bonds may be left out. HSE06 often makes so wide a gap too narrow, by a few tenths of an eV or, in the widest, by over 2 eV, so levels may lie further from one edge or both than is given, and one just inside the true gap may be missed. The edges' error also passes into the formation energies of charged states, and of those with a shallow or localised carrier.", "The remaining notes are on the crystal's structure and ground state.", "Learned potentials relaxed some other structures of this formula and put them higher, and DFT didn't calculate them, so one may still be lower."]}, "run_times": {"this_property": ["Our DFT code, r²SCAN single point (7 atoms, 4×4×4 k-mesh): 5 s on 4 vCPUs (AMD EPYC).", "Our DFT code, HSE06 single point with band energies (7 atoms, 4×4×4 k-mesh, bands at 3 k-points): 47 s on 16 vCPUs (AMD EPYC).", "Our DFT code, r²SCAN single point with band energies (7 atoms, 5×5×5 k-mesh, bands at 4 k-points): 8 s on 4 vCPUs (AMD EPYC).", "Our DFT code, r²SCAN DFPT Γ-point phonons, permittivity and Born charges with their ground state (7 atoms, 5×5×5 k-mesh, further k-points of its own for the field's response): 24 s on 16 vCPUs (AMD EPYC).", "pydefect, finite-size charge corrections, 21 runs: 2 to 4 s each on 4 vCPUs, summing to 51 s.", "Its runs, timed or not, include those on the perfect crystal, and any on an element, but not those behind its hull of competing phases."]}}